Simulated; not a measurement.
{"fragment": "WO2(C2H5)Cl", "formula": "WC2H5O2Cl", "face": "W(110)", "about": "Part of a network of reactions for the thermal atomic layer deposition of W on itself. The slab was cut from the crystal at rev-vdW-DF2's lattice (a = 3.172 Å), and is 6.7 Å thick, with its lowest 50% of atoms held. In rev-vdW-DF2's tests of this slab with Cl, CO and an adatom, a finer k-mesh than the energies' moved an energy of adsorption by up to 0.04 eV (2.1%), a wider cell (where the site was the same) by 0.010 eV (0.5%), and more held layers by 0.02 eV (0.8%), where the percentages are of those energies' mean size.", "method": "Plane-wave PAW DFT. rev-vdW-DF2 made the structures and vibrations, from starts that learned potentials proposed, and r²SCAN+rVV10, optB88-vdW and RPBE are single points on those structures. optB88-vdW is close kin to rev-vdW-DF2, so their agreement shows little, and RPBE has no dispersion, so it binds large fragments too weakly. A star marks what is adsorbed. Each fragment is alone in its cell on a clean face, where a film that grows is crowded and rough. Energies are electronic, with no zero-point energy unless they say so. The slab is W64, with its lowest 32 atoms held, in a cell of 1.14 nm² by 25 Å, with a dipole correction. Its k-mesh is 3×3 for structures and 3×3 for energies, which are extrapolated from a Gaussian smearing of 0.2 eV. Each energy had a search for lower electronic states. rev-vdW-DF2's also tested for a magnet, and the other methods have spin only where it found one. Free molecules and solids were relaxed in rev-vdW-DF2 too, in cells and meshes of their own, and each method has one cutoff for them and the slab. Atoms count as bonded within 1.22 times the sum of their covalent radii plus 0.1 Å, and hollows of different stacking aren't told apart. Wavenumbers are with the slab held still, so by the reduced mass the stretch of a bond to one of its atoms is too low, by up to about half where that atom is much the lighter.", "search": "The learned potential PET-MAD relaxed 112 starts, which were made by docking it at random sites. It then tried 96 changes to the lowest. Another learned potential relaxed 144 more starts. DFT relaxed 5 of the proposed structures.", "known_errors": ["Against 9 binding energies of H, O and small molecules on Ru, Rh and Ir, derived from measurements, the mean absolute error was 0.33 eV (29% of the mean size) in rev-vdW-DF2, 0.49 (43%) in r²SCAN+rVV10, 0.33 (29%) in optB88-vdW and 0.29 (25%) in RPBE. In rev-vdW-DF2, all of them were too strong. RPBE's error is mostly that of NH₃ and two alkanes, which it binds too weakly or not at all. In rev-vdW-DF2, 7 differences between them of over 0.2 eV (0.61 on average) were 25% off, and 100% had the right sign. So rev-vdW-DF2 missed our pass mark (0.2 eV and 25%, with differences under 50% off and 85% right in sign). Trends between faces are barely tested. No measured case had a halogen, a precursor or a large ligand, or was on Mo or a compound.", "In all 26 whole reactions that were checked against tabulated enthalpies (of metal halides, carbonyls and RuO₄), all four methods put the way from the gaseous precursor to the film too far uphill, by a mean 1.6 to 1.9 eV a molecule (47% to 57% of the mean size). Their spread doesn't show this error, and how it's shared among the steps is unknown.", "A random 75 early fragments were searched again, about three times as hard and from another seed. In rev-vdW-DF2 that found a state over 0.1 eV lower (3% of a mean formation energy) in 6 of them, by at most 0.8 eV. The larger ones among them had had about 50 to 65 starts on PET-MAD, where later ones have 112."], "first_starts_that_became_something_else_on_PET-MAD": {"WO2(C2H5)* + Cl*": 35, "WO(C2H5)Cl* + O*": 10, "WO(C2H5)* + Cl* + O*": 3}, "formation_energy_eV": {"reaction": "W(solid) + 2 CH4(g) + HCl(g) + 2 H2O(g) → WO2(C2H5)Cl* + 4 H2(g)", "rev-vdW-DF2": -2.65, "r²SCAN+rVV10": -2.8, "optB88-vdW": -2.99, "RPBE": -1.12, "range": "1.87 eV, 78% of their mean size (0.34 eV without RPBE)", "signs": "agree"}, "in_rev-vdW-DF2": {"bonded": "W to 4 W; Cl to 1 W; O to 1 W (×2)", "bonds_to_the_slab_Å": {"W1–W(s)": [2.59, 2.87, 2.88, 3.21], "Cl9–W(s)": [2.48], "O10–W(s)": [1.99], "O11–W(s)": [1.93]}, "own_bonds_Å": {"W1–C2": 2.14, "C2–C5": 1.54, "W1–Cl9": 2.6, "W1–O10": 1.86, "W1–O11": 1.92}, "bader_charge_e": -1.39, "bader_charges_e": {"W1": 1.54, "C2": -0.37, "C5": 0.01, "Cl9": -0.58, "O10": -1.01, "O11": -1.01}, "work_function_eV": {"clean": 5.02, "with_it": 4.92}, "d_band_centre_of_the_bonded_atoms_when_clean_eV": 0.0, "largest_move_of_a_slab_atom_Å": 0.22, "wavenumbers_cm-1": "43 56 73 84 105 120 133 165 201 213 236 259 299 420 480 503 578 617 657 860 895 953 1131 1188 1357 1367 1440 1450 2910 2923 2971 2981 2998", "poses_and_their_eV_above_it_on_the_structures_mesh": [["W to 4 W; Cl to 1 W; O to 1 W (×2)", 0.0], ["W to 4 W; Cl to 1 W; O to 2 W; O to 3 W", 0.2], ["W to 3 W; Cl to 1 W; O to 3 W; O to 2 W", 0.27], ["W to 4 W; Cl to 1 W; O to 2 W; O to 3 W", 0.5]], "structure_Å": "W1 0.00 0.00 2.19; C2 0.94 1.10 3.77; H3 0.62 2.15 3.65; H4 2.04 1.09 3.72; C5 0.44 0.52 5.11; H6 -0.66 0.52 5.17; H7 0.81 1.11 5.96; H8 0.78 -0.52 5.26; Cl9 1.97 -1.64 2.60; O10 -1.61 0.92 2.19; O11 -0.90 -1.70 2.06; W(s) -0.95 -1.75 0.13; W(s) -1.83 1.00 0.21; W(s) 1.85 -1.61 0.12; W(s) 0.95 0.98 -0.01"}, "doubts": ["Some of these results are doubtful; see the notes after them."], "notes_on_the_results": {"doubts": ["In DFT 1 of its 5 starts didn't stay whole, and the lowest of those became WO2(C2H5)* + Cl*, so this minimum may be a high and short-lived one, whose energy is no guide to how strongly the face binds it."]}, "run_times": ["a search for a fragment's poses with the learned potential PET-MAD (75 atoms): 658 s on 16 vCPUs (AMD EPYC).", "relaxations with a learned potential, and not DFT (75 atoms): 30 s on one shared H100.", "rev-vdW-DF2 relaxation of a slab, 6 runs (64 to 75 atoms): 78 to 1,696 s each on 16 vCPUs (AMD EPYC, Intel Xeon).", "rev-vdW-DF2 single point on a slab, with a search for lower electronic states, 3 runs (64 to 75 atoms): 122 to 437 s each on 16 vCPUs (AMD EPYC, Intel Xeon).", "r²SCAN+rVV10 single point on a slab, with a search for lower electronic states, 2 runs (64 to 75 atoms): 151 to 403 s each on 16 vCPUs (AMD EPYC, Intel Xeon).", "optB88-vdW single point on a slab, with a search for lower electronic states, 2 runs (64 to 75 atoms): 45 to 65 s each on 16 vCPUs (AMD EPYC).", "RPBE single point on a slab, with a search for lower electronic states, 2 runs (64 to 75 atoms): 29 to 58 s each on 16 vCPUs (AMD EPYC).", "rev-vdW-DF2 force constants of an adsorbate by finite differences in the DFT code, 2 runs (75 atoms): 1,104 to 1,158 s each on 16 vCPUs (AMD EPYC)."]}